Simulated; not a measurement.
{"formula": "Mn5V(PO4)6", "space_group": "P1", "property": "refractive index and optical absorption", "method": {"name": "r²SCAN+U by independent particles, moved to HSE06's gap, without excitons, local fields, phonons or spin–orbit coupling", "program": "dft", "known_error": "We have no test on magnets, and in our tests on 54 other crystals with direct gaps over 1.2 eV, it missed the refractive index measured below the gap by 3% on average."}, "notes": ["HSE06 can hold up moments and open a false gap in a compound that is really a metal, as many with one d electron or a mixed valence are.", "The onsets share the error of HSE06's gap. In our tests on 44 magnetic insulators of 3d metals, HSE06 missed the measured gap, mostly an edge of absorption, by 0.7 eV on average, and was usually too wide.", "Coordinates of k are in the reciprocal axes of the conventional cell.", "The remaining notes are on the crystal's structure and ground state.", "In our tests on oxides, the gap in r²SCAN with a U missed measured ones by 0.5 eV on average, and was about as often too wide as too narrow.", "r²SCAN+U can choose the wrong magnetic order, or give one to a crystal that really has none.", "With a U, an order of the d orbitals can distort a crystal far more than it really does."], "caution": "Some of these results are doubtful; see the notes after them.", "values": {"refractive_index_at_long_wavelengths": 1.95, "electronic_permittivity": 3.79, "refractive_index_at_589_nm": 2.17, "refractive_index_at_589_nm_by_polarisation": {"at 8° from b": 2.05, "at 16° from a": 2.16, "at 55° from c": 2.29}, "birefringence_at_long_wavelengths": 0.074, "birefringence_at_589_nm": 0.24, "abbe_number": null, "onset_of_direct_absorption_at_1_per_μm_eV": 2.32, "onset_above_band_gap_eV": 0.22, "onset_of_direct_absorption_at_10_per_μm_eV": 2.45, "direct_absorption_at_589_nm_per_μm": 0, "efficiency_of_an_ideal_solar_cell_0.5_μm_thick_by_direct_absorption_percent": 15.1}, "structure": {"cell": {"a": 8.344, "b": 8.432, "c": 8.528, "alpha": 60.42, "beta": 61.22, "gamma": 89.98}, "sites": [["Mn", "1a", 0, 0, 0], ["Mn", "1a", 0.0672, 0.3502, 0.2964], ["Mn", "1a", 0.499, 0.4976, 0.007], ["Mn", "1a", 0.5671, 0.8534, 0.2906], ["Mn", "1a", 0.6382, 0.2082, 0.5865], ["V", "1a", 0.1356, 0.7133, 0.58], ["P", "1a", 0.3169, 0.8088, 0.0894], ["P", "1a", 0.3201, 0.3941, 0.7932], ["P", "1a", 0.3241, 0.1108, 0.4925], ["P", "1a", 0.8039, 0.8875, 0.515], ["P", "1a", 0.8161, 0.3139, 0.7968], ["P", "1a", 0.8294, 0.6107, 0.0716], ["O", "1a", 0.0038, 0.6839, 0.8446], ["O", "1a", 0.131, 0.8409, 0.1078], ["O", "1a", 0.1379, 0.2308, 0.9246], ["O", "1a", 0.1414, 0.0678, 0.6919], ["O", "1a", 0.3082, 0.6114, 0.1139], ["O", "1a", 0.3138, 0.4157, 0.9671], ["O", "1a", 0.3167, 0.7757, 0.2864], ["O", "1a", 0.3184, 0.2772, 0.3], ["O", "1a", 0.3214, 0.5897, 0.6274], ["O", "1a", 0.3301, 0.9416, 0.4635], ["O", "1a", 0.4981, 0.9658, 0.891], ["O", "1a", 0.5032, 0.3656, 0.6585], ["O", "1a", 0.5087, 0.1601, 0.4757], ["O", "1a", 0.6319, 0.3514, 0.9176], ["O", "1a", 0.6317, 0.7289, 0.7382], ["O", "1a", 0.6396, 0.5404, 0.1043], ["O", "1a", 0.7768, 0.9009, 0.3459], ["O", "1a", 0.8049, 0.1201, 0.9724], ["O", "1a", 0.8085, 0.7777, 0.102], ["O", "1a", 0.8267, 0.083, 0.4896], ["O", "1a", 0.8318, 0.3031, 0.6147], ["O", "1a", 0.8608, 0.4529, 0.235], ["O", "1a", 0.9958, 0.8506, 0.4787], ["O", "1a", 0.9972, 0.4723, 0.6831]], "relaxed_in": "r²SCAN+U (U = 1.7 eV on Mn and 1 eV on V)", "starting_structure": "a calculated one from the Materials Project"}, "ground_state": {"method": "r²SCAN+U", "program": "dft", "energy_above_hull_meV_per_atom": 41, "magnetic_order": "ferrimagnetic"}, "notes_on_the_results": {"notes": ["Every transition is moved up by 1.23 eV, which makes the least direct gap 2.19 eV, as in HSE06. The band gap in HSE06 is 2.10 eV, and without a phonon or the flip of a spin nothing is absorbed between the two.", "The transition across r²SCAN+U's least direct gap, at a point near k = (0.01, 0, 0.33), is forbidden or nearly so: its Kane energy 2|p|²/m is under 0.01 eV. No transition at that point up to 3.0 eV higher has a mean Kane energy of 1 eV.", "Some polarisation reaches 1 per μm at 2.27 eV, and at 2.40 eV all of them do, a spread of 0.14 eV. The first polarisation lies at 35° from a and the last at 34° from b, 89° apart.", "Up to 9 eV, the mean ε₂, smoothed by 0.1 eV, has peaks of 2.5 at 2.6 eV, 2.0 at 3.8 eV, 2.1 at 5.4 eV and 1.9 at 6.1 eV.", "The mean index rises by 0.2003 from 656 to 486 nm, for an Abbe number of 5.9, which doesn't count, since the crystal absorbs at or near those wavelengths.", "Sunlight (AM1.5G) offers 12.5 mA/cm² above the band gap of 2.10 eV, of which a film 500 nm thick on a mirror, with no reflection at its front, absorbs 9.1 by direct transitions. With only the radiative loss of a perfect absorber with that gap, a film's efficiency would be 15.1%. That is as uncertain as the absorption near the edge.", "The shift exceeds the gap that it corrects, so the strength of the absorption near the edge is uncertain. Where that absorption is strong, the index is uncertain too, even at long wavelengths. In a magnet one shift for all transitions is crude, and those within an ion's own shell, which colour many such crystals, are missing.", "The remaining notes are on the crystal's structure and ground state.", "The crystal's relaxation began in space group R3 with 36 atoms in the primitive cell, and didn't keep that symmetry."]}, "run_times": {"this_property": ["HSE06 single point with band energies (36 atoms, 3×3×3 k-mesh, bands at 9 k-points, spin-polarised): 2.5 min on 32 vCPUs (AMD EPYC).", "r²SCAN+U single point with independent-particle optics (36 atoms, 5×5×5 k-mesh, 260 bands, k·p interpolation between the k-points, spin-polarised): 6.4 min on 16 vCPUs (AMD EPYC).", "r²SCAN+U single point with independent-particle optics (36 atoms, 5×5×5 k-mesh, 1 k-point for the optics, 75 empty bands, spin-polarised): 6.1 min on 16 vCPUs (AMD EPYC).", "Together these used 4.7 vCPU-hours."]}}